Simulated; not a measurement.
{"formula": "Ca2HfO4", "space_group": "Pbam", "property": "vacancy", "of": {"defect": "O vacancy", "site": ["O", "4g", 0.2278, 0.0444, 0], "charge": 0}, "method": {"name": "r²SCAN supercell, relaxed in a fixed cell", "program": "dft", "known_error": "In 25 pure metals the vacancy's energy was 0.3 eV from the measured one on average and up to 1.1 eV off, and O's in twelve oxides 0.8 eV and up to 1.9; no alloy or metallic compound was checked, and of magnetic compounds only two oxides, whose O vacancies were 0.3 and 0.9 eV too high."}, "notes": ["It is in a supercell of 84 atoms that repeats every 11.3 Å.", "In the compound the chemical potential of O is at most its element's, and wherever it is lower, the vacancy costs less by as much.", "Only the neutral defect was calculated, though in a crystal with a gap a charged one may cost less.", "An element's sites are numbered in the order in which the structure lists them.", "The values leave out spin–orbit coupling.", "The remaining notes are on the crystal's structure and ground state.", "The gap in r²SCAN is typically 20 to 30% too narrow, by our tests."], "caution": "The crystal's structure or ground state is in some doubt; see the notes after the results.", "values": {"formation_energy_with_its_atom_put_in_its_element_eV": 7.03, "the_same_with_no_atom_moved_eV": 7.11, "element_as": "O₂ molecules", "change_of_net_moment_muB": 0.0}, "structure": {"cell": {"a": 5.709, "b": 9.847, "c": 3.263}, "sites": [["Ca", "4g", 0.0668, 0.3195, 0], ["Hf", "2b", 0, 0, 0.5], ["O", "4g", 0.2278, 0.0444, 0], ["O", "4h", 0.1378, 0.8065, 0.5]], "relaxed_in": "r²SCAN", "starting_structure": "a calculated one from the Materials Project"}, "ground_state": {"method": "r²SCAN", "program": "dft", "energy_above_hull_meV_per_atom": 3, "magnetic_order": "none"}, "notes_on_the_results": {"notes": ["Of the sites that DFT relaxed, the cheapest is O1.", "Relaxing moves the nearest atoms: 2 Hf by 0.06 Å outwards; 2 Ca by 0.03 Å outwards on average.", "The crystal's gap in r²SCAN is 4.37 eV, and the vacancy leaves 2.0 electrons in it, about 3.0 eV above the valence band.", "A learned potential (PET-OMat) gave DFT its first guesses, and found no other low minimum by pushing the atoms around this vacancy. Also relaxed: O2, 0.32 eV higher (its largest move is Hf's 0.04 Å and its highest filled level lies about 3.4 eV above the valence band).", "The remaining notes are on the crystal's structure and ground state.", "Learned potentials relaxed some other structures of this formula and put them higher, and DFT didn't calculate them, so one may still be lower."]}, "run_times": {"this_property": ["The learned potential PET-OMat, relaxations of a supercell with a vacancy (83 atoms, 2 defect positions): 43 s on 16 vCPUs (AMD EPYC).", "r²SCAN relaxation in a fixed cell, 3 runs (9 k-points): from 61 s to 71 s (both of those: 83 atoms, 6 steps) on 16 vCPUs (AMD EPYC), summing to 3.2 min.", "r²SCAN single point, 3 runs (83 atoms, 9 k-points, spin-polarised): 71 to 97 s each on 16 vCPUs (AMD EPYC), summing to 4.1 min.", "r²SCAN single point, 2 runs (83 atoms): 4 s (16 k-points) and 6 s (9 k-points, spin-polarised) on one H100 GPU.", "r²SCAN single point, 4 runs: from 10 s (14 atoms, 96 k-points) to 2.6 min (83 atoms, 9 k-points) on 4 vCPUs, summing to 4.9 min.", "Together these used 2.5 vCPU-hours and 10 s of an H100.", "Its runs, timed or not, include those on the perfect crystal, but not any shared ones behind its element's energy."]}}